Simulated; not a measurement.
{"formula": "Sc2Si2O7", "space_group": "C2/m", "property": "point defect", "of": {"defect": "interstitial H"}, "method": {"name": "HSE06 supercell at one k-point, with the atoms held where r²SCAN left them after a search in PBEsol, and corrected for its size", "program": "VASP 6.6.1, with our DFT code for the band gap and the permittivities, and pydefect 0.10.1 for the correction", "known_error": "Hydrogen's levels were 0.09 eV from measured ones on average in eight semiconductors, though in wide gaps it came out deep where a shallow state is also seen."}, "notes": ["Charges from +1 to −1 were calculated, in a supercell of 88 atoms whose images lie 10.2 Å apart. There, at one mean-value k-point, away from Γ, VASP relaxed eleven defect structures with PBEsol, and then, with r²SCAN, the best at each charge that the defect held. A relaxation stops, often at its first step in the second functional, once it is predicted to gain under 4 meV more in the first or 8 meV in the second, and that gain is counted. One that runs out of steps may have up to 50 meV left. The size correction (after Kumagai and Oba) uses a static permittivity of 8.6 to 11.3 by axis.", "Only its likeliest places were calculated, so a lower one may have been missed. Only the nearest neighbours are listed, so longer bonds may be left out.", "The remaining notes are on the crystal's structure and ground state.", "The gap in r²SCAN is typically 20 to 30% too narrow, by our tests."], "caution": "Some of these results are doubtful; see the notes after them.", "values": {"host_band_gap_eV": 6.39, "stable_charges": [1, -1], "transition_levels": [{"charges": "+1/-1", "above_valence_band_eV": 4.62, "below_conduction_band_eV": 1.77}]}, "structure": {"cell": {"a": 6.514, "b": 8.5, "c": 4.688, "beta": 102.81}, "sites": [["Sc", "4g", 0, 0.3097, 0], ["Si", "4i", 0.2239, 0, 0.408], ["O", "2c", 0, 0, 0.5], ["O", "4i", 0.3939, 0, 0.7204], ["O", "8j", 0.2359, 0.1575, 0.2131]], "relaxed_in": "r²SCAN", "starting_structure": "a measured one from the Crystallography Open Database"}, "ground_state": {"method": "r²SCAN", "program": "our DFT code", "energy_above_hull_meV_per_atom": 0, "magnetic_order": "none"}, "notes_on_the_results": {"notes": ["VASP then ran HSE06 on four of the defect's structures and on the perfect cell, with the atoms held. Those are the states that were stable in r²SCAN or might become so, and the hybrid hasn't tested any other charge. The valence-band top is the perfect cell's highest level, moved by r²SCAN's step from its k-point to the true top, and the gap of 6.4 eV is HSE06's by our DFT code.", "As the Fermi level rises through the gap, the defect's charge goes from +1 to −1. (+1/−1) lies 4.62 eV above the valence-band top and 1.77 eV below the conduction-band bottom. It takes more than one electron at once (negative U), and there the charge 0 lies 1.24 eV higher.", "Counting from the valence-band top, the study from r²SCAN's energies, in the same gap, has (+1/−1) at 4.46 eV.", "At a charge of +1, it has 1 O at 1.08 Å. At a charge of −1, it has 1 Si at 1.64 Å and 1 Sc at 2.04 Å.", "HSE06 often makes so wide a gap too narrow, by a few tenths of an eV or, in the widest, by over 2 eV, so levels may lie further from one edge or both than is given, and one just inside the true gap may be missed."]}, "run_times": {"this_property": ["Our DFT code, r²SCAN single point (11 atoms, 80 k-points): 6 s on 4 vCPUs (AMD EPYC).", "Our DFT code, HSE06 single point with band energies (11 atoms, 48 k-points, bands at 2 k-points): 16 s on 16 vCPUs (AMD EPYC).", "Our DFT code, r²SCAN single point with band energies (11 atoms, 144 k-points, bands at 4 k-points): 8 s on 4 vCPUs (AMD EPYC).", "Our DFT code, r²SCAN DFPT Γ-point phonons, permittivity and Born charges with their ground state (11 atoms, 80 k-points, further k-points of its own for the field's response): 67 s on 16 vCPUs (Intel Xeon).", "pydefect, finite-size charge corrections, 21 runs: 2 to 4 s each on 4 vCPUs (AMD EPYC), summing to 60 s.", "Its runs, timed or not, include those on the perfect crystal, and the semilocal search for the defect's structures."]}}